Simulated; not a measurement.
{"material": "amorphous Hf₀.₈Be₀.₂O₁.₈ on 4H-SiC", "family": "amorphous insulators on GaN and silicon carbide", "design": {"channel": "4H-SiC", "host": "Hf", "guest": "Be", "share": 0.2, "nitrogen": 0}, "what": "one cell of amorphous Hf₀.₈Be₀.₂O₁.₈", "formula": "Be7Hf28O63", "method": "Quenched from the melt with the learned potential PET-MAD, which also gave the vibrations, and relaxed with its cell in r²SCAN (our DFT code). The gap with vibrations is from one snapshot, so its difference from the gap at rest is noisy. A gap is at Γ. It passes over one filled level for every 20 anions, and up to as many empty ones that are spread over fewer than ten atoms. The optical permittivity is from r²SCAN in VASP.", "check_against_measurements": {"summary": "Barriers for holes were compared with 18 photoemission values from three groups, mostly of simple oxides on GaN. A change of insulator within one group's values was 0.63 eV off, against 1.03 eV for predicting no change, but among the metal oxides alone it was hardly better than predicting no change. Barriers for electrons failed the same check (1.6 eV off, no better than no change), and oxynitrides, the interface's own dipole and the other properties are unchecked.", "properties": {"barrier for holes": {"bar": "missed, with an error in a change of 0.63 eV, where 0.5 was allowed and predicting no change gives 1.03", "least_change_taken_as_resolved": "0.65 eV"}}, "failed": {"barrier for electrons": "an error in a change of 1.63 eV, against a bar of 0.50 and 1.60 for predicting no change"}}, "caveats": ["The hybrid's gaps of these glasses can miss those of real films by about 2 eV either way. Silica's is 9.9 eV against a measured 8.9 (Afanas'ev and Stesmans, 2000), and MgO's barriers on GaN are 2.3 eV for holes and 0.1 for electrons, against a measured 1.2 and 2.8 (Supardan and colleagues, 2019)."], "caution": "Some of these results are doubtful; see the notes after them.", "quench_ps": 14.4, "partly_crystallised": false, "density_g_cm3": 8.33, "optical_permittivity_zz": 3.914, "gap_ev": {"r2scan": 4.705, "hse06": 5.809, "dielectric_dependent_pbe0": 6.624, "dielectric_dependent_pbe0_with_vibrations": 6.176}, "cations": {"Be": {"anions_around": 3.714, "median_bond_angstrom": 1.605}, "Hf": {"anions_around": 6.5, "median_bond_angstrom": 2.101}}, "largest_force_left_ev_angstrom": 0.058, "structure_from_learned_potential": {"lattice_angstrom": [[10.659, 0.0, 0.0], [0.0, 10.659, 0.0], [0.0, 0.0, 10.659]], "sites_fractional": [["Be", 0.4397, 0.8922, 0.0202], ["O", 0.4259, 0.6575, 0.4296], ["O", 0.8228, 0.8447, 0.204], ["O", 0.0366, 0.085, 0.6757], ["Hf", 0.6755, 0.9414, 0.8186], ["Hf", 0.3197, 0.2844, 0.0791], ["Hf", 0.7451, 0.4245, 0.6422], ["Hf", 0.8816, 1.0, 0.1043], ["O", 0.6295, 0.6707, 0.2592], ["O", 0.3415, 0.9701, 0.0906], ["O", 0.1682, 0.0278, 0.4289], ["Hf", 0.2044, 0.6418, 0.6832], ["O", 0.8496, 0.676, 0.9592], ["O", 0.1167, 0.5129, 0.3468], ["O", 0.2118, 0.7712, 0.5553], ["Hf", 0.0906, 0.1514, 0.3111], ["Hf", 0.4799, 0.5635, 0.5859], ["O", 0.3278, 0.6603, 0.2186], ["Be", 0.3163, 0.0315, 0.4419], ["Hf", 0.7506, 0.5587, 0.3494], ["O", 0.7313, 0.9141, 0.9977], ["O", 0.2847, 0.4979, 0.5736], ["O", 0.699, 0.3398, 0.8948], ["O", 0.7224, 0.2559, 0.5493], ["Hf", 0.5654, 0.0286, 0.4838], ["Be", 0.7652, 0.687, 0.8198], ["O", 0.9666, 0.8832, 0.5241], ["O", 0.6465, 0.1411, 0.3454], ["Hf", 0.1455, 0.9363, 0.6096], ["Be", 0.0925, 0.199, 0.7511], ["Be", 0.8302, 0.5368, 0.0427], ["O", 0.2971, 0.1568, 0.9444], ["O", 0.0548, 0.7777, 0.738], ["O", 0.2009, 0.4344, 0.0836], ["Hf", 0.3955, 0.0475, 0.7716], ["Hf", 0.4741, 0.7833, 0.2935], ["O", 0.7953, 0.8143, 0.7377], ["Hf", 0.0305, 0.4719, 0.1745], ["O", 0.4864, 0.1779, 0.1573], ["O", 0.6212, 0.8703, 0.3996], ["Hf", 0.6991, 0.7414, 0.0855], ["O", 0.56, 0.9905, 0.6699], ["O", 0.4199, 0.1679, 0.4492], ["O", 0.8168, 0.5814, 0.725], ["O", 0.4064, 0.9659, 0.3349], ["Hf", 0.2573, 0.6286, 0.0389], ["Hf", 0.5694, 0.4985, 0.9111], ["O", 0.8909, 0.0618, 0.3017], ["O", 0.7923, 0.0902, 0.8035], ["O", 0.4213, 0.6143, 0.9475], ["O", 0.1653, 0.6042, 0.8656], ["O", 0.5255, 0.8185, 0.1115], ["Hf", 0.0525, 0.3961, 0.51], ["O", 0.6237, 0.6959, 0.8654], ["Hf", 0.81, 0.2456, 0.3672], ["Hf", 0.178, 0.0066, 0.9854], ["O", 0.9663, 0.2152, 0.479], ["O", 0.4627, 0.8746, 0.876], ["O", 0.8367, 0.7058, 0.4406], ["O", 0.865, 0.4352, 0.466], ["O", 0.0694, 0.641, 0.0929], ["O", 0.5707, 0.4591, 0.7216], ["O", 0.2191, 0.976, 0.7956], ["O", 0.6822, 0.5443, 0.0488], ["O", 0.3937, 0.4018, 0.2326], ["Hf", 0.8241, 0.8939, 0.3945], ["O", 0.6553, 0.5492, 0.5187], ["Hf", 0.609, 0.2117, 0.0058], ["Be", 0.4705, 0.7272, 0.8439], ["O", 0.2626, 0.1648, 0.2188], ["Hf", 0.3079, 0.5201, 0.3509], ["O", 0.4028, 0.2229, 0.7129], ["Hf", 0.8867, 0.2719, 0.9113], ["O", 0.9904, 0.9215, 0.9676], ["O", 0.4036, 0.6759, 0.715], ["O", 0.9699, 0.3037, 0.2548], ["Hf", 0.9164, 0.715, 0.6172], ["O", 0.0423, 0.5651, 0.6038], ["O", 0.2054, 0.8085, 0.9923], ["Hf", 0.32, 0.2946, 0.57], ["O", 0.7943, 0.1674, 0.0566], ["O", 0.0528, 0.1918, 0.8929], ["O", 0.1944, 0.3002, 0.4168], ["O", 0.8906, 0.3143, 0.7197], ["O", 0.5525, 0.0879, 0.8938], ["O", 0.8626, 0.5614, 0.1971], ["O", 0.3338, 1.0, 0.5874], ["Be", 0.3714, 0.0558, 0.2044], ["O", 0.0635, 0.0641, 0.1369], ["O", 0.4745, 0.3531, 0.9877], ["Hf", 0.0313, 0.741, 0.9297], ["O", 0.924, 0.4258, 0.0094], ["O", 0.1478, 0.3038, 0.6596], ["Hf", 0.8621, 0.1336, 0.635], ["O", 0.4516, 0.4046, 0.4654], ["O", 0.7586, 0.0166, 0.5265], ["Hf", 0.5152, 0.2841, 0.3231], ["O", 0.681, 0.3776, 0.2993]]}, "structure_after_r2scan": {"lattice_angstrom": [[10.762, -0.035, 0.071], [-0.035, 10.608, -0.044], [0.071, -0.044, 10.596]], "sites_fractional": [["Be", 0.4437, 0.893, 0.0204], ["O", 0.4275, 0.6549, 0.4301], ["O", 0.8232, 0.8446, 0.202], ["O", 0.0358, 0.0857, 0.6776], ["Hf", 0.672, 0.9384, 0.8177], ["Hf", 0.3213, 0.2862, 0.0804], ["Hf", 0.7433, 0.4229, 0.6424], ["Hf", 0.8814, 0.0007, 0.1026], ["O", 0.6299, 0.6692, 0.2586], ["O", 0.3446, 0.971, 0.0881], ["O", 0.1702, 0.0301, 0.4293], ["Hf", 0.2049, 0.643, 0.682], ["O", 0.85, 0.6773, 0.9584], ["O", 0.1156, 0.5143, 0.3477], ["O", 0.2113, 0.7728, 0.5541], ["Hf", 0.0918, 0.1514, 0.3115], ["Hf", 0.4801, 0.5612, 0.5862], ["O", 0.327, 0.6594, 0.2198], ["Be", 0.3178, 0.0328, 0.4405], ["Hf", 0.7498, 0.5586, 0.3491], ["O", 0.7296, 0.9166, 0.9976], ["O", 0.2843, 0.4978, 0.5733], ["O", 0.699, 0.3392, 0.8926], ["O", 0.7235, 0.2539, 0.549], ["Hf", 0.5647, 0.0279, 0.482], ["Be", 0.7665, 0.687, 0.8195], ["O", 0.9668, 0.8852, 0.5231], ["O", 0.6458, 0.1403, 0.3451], ["Hf", 0.1456, 0.9387, 0.61], ["Be", 0.0902, 0.2017, 0.7522], ["Be", 0.8317, 0.5388, 0.0442], ["O", 0.2955, 0.1578, 0.9447], ["O", 0.0545, 0.7776, 0.7383], ["O", 0.2026, 0.4354, 0.0857], ["Hf", 0.3953, 0.0492, 0.7717], ["Hf", 0.4743, 0.7809, 0.2937], ["O", 0.7944, 0.8137, 0.7363], ["Hf", 0.0304, 0.473, 0.1753], ["O", 0.4867, 0.1769, 0.1586], ["O", 0.6209, 0.8695, 0.3978], ["Hf", 0.699, 0.7423, 0.085], ["O", 0.5586, 0.9903, 0.6692], ["O", 0.419, 0.1672, 0.4467], ["O", 0.817, 0.5803, 0.7241], ["O", 0.4065, 0.9642, 0.3337], ["Hf", 0.2571, 0.6302, 0.0393], ["Hf", 0.5703, 0.4977, 0.9127], ["O", 0.8894, 0.0616, 0.3005], ["O", 0.7891, 0.0883, 0.8022], ["O", 0.4213, 0.6128, 0.9481], ["O", 0.1663, 0.6052, 0.8656], ["O", 0.5259, 0.8176, 0.1115], ["Hf", 0.0498, 0.396, 0.5107], ["O", 0.625, 0.6962, 0.8666], ["Hf", 0.8105, 0.244, 0.3657], ["Hf", 0.1797, 0.0054, 0.9883], ["O", 0.9656, 0.2137, 0.4777], ["O", 0.4644, 0.8728, 0.8756], ["O", 0.8346, 0.7057, 0.4428], ["O", 0.8642, 0.4351, 0.4652], ["O", 0.0697, 0.6414, 0.0936], ["O", 0.5704, 0.4593, 0.7228], ["O", 0.2199, 0.9752, 0.7963], ["O", 0.6848, 0.5431, 0.0487], ["O", 0.3947, 0.4008, 0.2354], ["Hf", 0.8239, 0.893, 0.3948], ["O", 0.6538, 0.5464, 0.518], ["Hf", 0.6105, 0.2113, 0.0064], ["Be", 0.4701, 0.7246, 0.8444], ["O", 0.2629, 0.1639, 0.2172], ["Hf", 0.3055, 0.5193, 0.3529], ["O", 0.4002, 0.2253, 0.713], ["Hf", 0.886, 0.2748, 0.9103], ["O", 0.9915, 0.9214, 0.9667], ["O", 0.4028, 0.6759, 0.7156], ["O", 0.9727, 0.3035, 0.2546], ["Hf", 0.918, 0.7157, 0.617], ["O", 0.0428, 0.5658, 0.6034], ["O", 0.2042, 0.8093, 0.9951], ["Hf", 0.3169, 0.2925, 0.5693], ["O", 0.7947, 0.1688, 0.0568], ["O", 0.0498, 0.1967, 0.8939], ["O", 0.1941, 0.303, 0.4152], ["O", 0.8902, 0.3139, 0.7176], ["O", 0.5506, 0.0881, 0.8949], ["O", 0.8641, 0.5623, 0.1974], ["O", 0.3325, 0.0038, 0.5871], ["Be", 0.3733, 0.0565, 0.2031], ["O", 0.0633, 0.0615, 0.1386], ["O", 0.4774, 0.3518, 0.9909], ["Hf", 0.0319, 0.7403, 0.9311], ["O", 0.9247, 0.4284, 0.0085], ["O", 0.1459, 0.3049, 0.6595], ["Hf", 0.8628, 0.131, 0.6344], ["O", 0.4517, 0.4021, 0.4682], ["O", 0.7567, 0.0163, 0.5251], ["Hf", 0.5172, 0.285, 0.3237], ["O", 0.6831, 0.3763, 0.2979]]}, "notes_on_the_results": {"known_limit": "Against 12 measured cases on GaN and SiC, ten of this method's conduction edges were within about 0.8 eV, as often high as low. MgO's was about 3 eV too low, and that of an oxide of Al and Ti 1.5 eV too high. So a change in the barrier for electrons between insulators was no better than predicting none. "}, "run_times": ["r²SCAN and HSE06 on the channel's crystal in our DFT code (8 atoms): 8 s on 16 vCPUs (Intel Xeon).", "melt, quench and vibrations of the glass with PET-MAD, 6 runs (98 atoms): 2,570 to 3,251 s each on 4 vCPUs (AMD EPYC).", "r²SCAN relaxation of the glass in our DFT code, 6 runs (98 atoms): 114 to 414 s each on 16 vCPUs (AMD EPYC, Intel Xeon).", "levels of the glass in our DFT code, once with HSE06 and twice with dielectric-dependent PBE0, 6 runs (98 atoms): 385 to 1,327 s each on 16 vCPUs (AMD EPYC, Intel Xeon).", "melt and quench of the insulator on the channel with PET-MAD, 10 runs (278 atoms): 1,221 to 2,126 s each on 16 vCPUs (AMD EPYC).", "r²SCAN relaxation of the stack in our DFT code, 10 runs (374 atoms): 229 to 441 s each on 16 vCPUs (AMD EPYC, Intel Xeon)."]}